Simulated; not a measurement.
{"formula": "Sc4N2S3", "space_group": "C2/m", "property": "elastic stiffness", "method": {"name": "r²SCAN, from the stresses under strains of about 1% with the atoms relaxed, at 0 K", "program": "dft", "known_error": "In our tests of r²SCAN on semiconductors and insulators without moments, the bulk modulus was typically 6% from the measured one (167 crystals), and the shear modulus 4%, mostly too high (57)."}, "notes": ["The constants are the independent ones, in Voigt's notation, with x along a and y in the plane of a and b.", "The first three moduli are a polycrystal's, as Hill's means of Reuss's and Voigt's bounds, and they give the sound speeds and the Debye temperature. The hydrostatic bulk modulus is a single crystal's, in the limit of zero pressure. The minimum conductivity is Cahill's estimate of what vibrations alone would carry in the same solid fully disordered, at high temperature, and isn't the crystal's.", "An elastically stable crystal can still have unstable vibrations.", "The remaining notes are on the crystal's structure and ground state.", "The gap in r²SCAN is typically 20 to 30% too narrow, by our tests."], "structure": {"cell": {"a": 12.094, "b": 3.582, "c": 9.165, "beta": 127.75}, "sites": [["Sc", "4i", 0.2345, 0, 0.3511], ["Sc", "4i", 0.4386, 0, 0.1515], ["N", "4i", 0.3597, 0, 0.6346], ["S", "2a", 0, 0, 0], ["S", "4i", 0.1741, 0, 0.7803]], "relaxed_in": "r²SCAN", "starting_structure": "a calculated one from the Materials Project"}, "values": {"bulk_modulus_GPa": 99.6, "shear_modulus_GPa": 57.9, "young_modulus_GPa": 145, "poisson_ratio": 0.26, "elastically_stable": true, "elastic_constants_GPa": {"C11": 174, "C12": 65.6, "C13": 56.7, "C22": 206, "C23": 54.6, "C33": 171, "C44": 63.5, "C55": 38.9, "C66": 70.3, "C15": -12.0, "C25": -2.9, "C35": -2.8, "C46": -2.5}, "density_g_per_cm3": 3.22, "hydrostatic_bulk_modulus_GPa": 98.7, "bulk_modulus_bounds_GPa": [98.7, 101], "shear_modulus_bounds_GPa": [56.2, 59.5], "universal_anisotropy_index": 0.31, "bulk_over_shear_modulus": 1.72, "young_moduli_along_x_y_z_GPa": [141, 174, 146], "linear_compressibilities_along_x_y_z_per_TPa": [3.58, 2.72, 3.83], "longitudinal_sound_speed_km_per_s": 7.41, "transverse_sound_speed_km_per_s": 4.24, "mean_sound_speed_km_per_s": 4.71, "debye_temperature_K": 541, "minimum_lattice_thermal_conductivity_W_per_m_K": 1.3}, "ground_state": {"method": "r²SCAN", "program": "dft", "energy_above_hull_meV_per_atom": 43, "magnetic_order": "none"}, "run_times": {"this_property": ["r²SCAN relaxation in a fixed cell for the elastic constants, 9 runs (9 atoms, 120 k-points): from 5 s (3 steps) to 14 s (5 steps) on 16 vCPUs (AMD EPYC), summing to 89 s."]}}